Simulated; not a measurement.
{"formula": "Ag2HgSnTe2S2", "space_group": "Fmm2", "property": "electronic permittivity and Born charges", "method": {"name": "HSE06 perturbation theory, with the ions held, on the structure from r²SCAN+rVV10", "program": "dft", "known_error": "In our tests of HSE06 on 19 crystals without moments, the electronic permittivity was typically 2% from the measured one, and at worst 35% too low."}, "notes": ["HSE06, or a U, can also open a gap in a crystal that is really a metal, and an insulator's response then doesn't apply to it.", "The indices and the reflectance, at normal incidence, hold well below the gap and above the vibrations, and the polarisability is by Clausius and Mossotti's relation. A single permittivity is a mean over directions, and the single index and the reflectance follow from the mean electronic permittivity. The principal indices are listed lowest first, and the birefringence is their spread.", "Tensors have x along a and y in the plane of a and b, and a Born tensor is that of the atom at its site's listed position, with a row for each direction of the field.", "The structure's stability wasn't tested in HSE06.", "The remaining notes are on the crystal's structure and ground state.", "The ground state's two gaps alone don't show whether spin–orbit coupling has inverted the bands.", "r²SCAN+rVV10 puts Cu's and Ag's filled d levels too high, so such a compound's gap is typically 0.6 to 1.1 eV too narrow, and can close."], "caution": "Some of these results are doubtful; see the notes after them.", "structure": {"cell": {"a": 8.416, "b": 8.862, "c": 12.253}, "sites": [["Ag", "8b", 0.25, 0.25, 0], ["Hg", "4a", 0, 0, 0.2178], ["Sn", "4a", 0, 0, 0.7135], ["Te", "8c", 0, 0.2448, 0.8508], ["S", "8d", 0.2366, 0, 0.5963]], "relaxed_in": "r²SCAN+rVV10", "starting_structure": "a calculated one from the Open Quantum Materials Database"}, "values": {"electronic_permittivity": 9.09, "refractive_index": 3.01, "principal_refractive_indices": [2.931, 2.974, 3.135], "birefringence": 0.204, "reflectance_below_the_gap": 0.252, "electronic_polarisability_Å3_per_formula_unit": 39.8, "electronic_permittivity_tensor": [[8.84, 0, 0], [0, 9.83, 0], [0, 0, 8.59]], "born_charges_e": [{"site": "Ag", "mean": 1.23, "tensor": [[1.11, 0.11, 0], [-0.12, 1.22, 0], [0, 0, 1.36]]}, {"site": "Hg", "mean": 2.78, "tensor": [[3.06, 0, 0], [0, 3.22, 0], [0, 0, 2.07]]}, {"site": "Sn", "mean": 3.03, "tensor": [[3.21, 0, 0], [0, 3.26, 0], [0, 0, 2.63]]}, {"site": "Te", "mean": -1.6, "tensor": [[-0.75, 0, 0], [0, -2.53, -0.02], [0, -0.05, -1.51]]}, {"site": "S", "mean": -2.54, "tensor": [[-3.49, 0, 0.28], [0, -1.94, 0], [0.13, 0, -2.2]]}]}, "ground_state": {"method": "r²SCAN+rVV10", "program": "dft", "energy_above_hull_meV_per_atom": 80, "magnetic_order": "none"}, "notes_on_the_results": {"notes": ["The DFT code puts the error of ε∞ from its k-points at 0.36, or 4.0% of its mean, which is within the 5% that we allow.", "The crystal has no gap in r²SCAN+rVV10, and a separate run found one of 0.31 eV in HSE06. Band gap in HSE06, with spin–orbit coupling: 0.26 eV, against 0.31 eV without it.", "Where the gap without exact exchange is narrow or closed, as it is here, HSE06's electronic permittivity can be far off."]}, "run_times": {"this_property": ["HSE06 single point (8 atoms, 45 k-points): 27 s on 16 vCPUs (AMD EPYC).", "HSE06 DFPT permittivity and Born charges with their ground state (8 atoms, 45 k-points, 2,400-point non-uniform k-mesh for the field's response in a reduced basis, 2×2×2 k-mesh for the exact exchange in that response): 47 min on 32 vCPUs (Intel Xeon).", "Together these used 25 vCPU-hours."]}}